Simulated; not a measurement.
{"formula": "C20H12Cd3N14S6", "space_group": "P-1", "property": "Bader charges", "method": {"name": "r²SCAN+rVV10, with Bader's analysis of the density", "program": "our DFT code", "known_error": "In our tests on over 100 crystals, our DFT code's and VASP's mean charges of an element differed by 0.01 e in the median, and by about 0.3 e at most, in perchlorates, where our DFT code's match a calculation with all the electrons."}, "notes": ["Sites are numbered by element in the order of the structure's list, and are given only where an element's atoms differ by 0.05 e or more.", "A Bader charge is not an oxidation state: in a salt it's usually smaller, and in an alloy it also counts how the atoms share the space.", "Our own script averages the atoms' charges, and gives any maximum of the density on a bond between two like atoms of a non-metal or metalloid to those atoms.", "The remaining notes are on the crystal's structure and ground state.", "The gap in r²SCAN+rVV10 is typically 20 to 30% too narrow, by our tests."], "values": {"mean_charges_e": {"Cd": 1.27, "C": 0.54, "N": -1.22, "H": 0.13, "S": 0.17}, "charges_of_unlike_sites_e": {"C1": 0.56, "C2": 0.54, "C3": 0.56, "C4": 0.64, "C5": 0.37, "C6": 0.03, "C7": 0.56, "C8": 1.05, "C9": 0.55, "C10": 0.52, "N1": -1.42, "N2": -1.41, "N3": -1.41, "N4": -1.3, "N5": -1.3, "N6": -0.94, "N7": -0.78}, "mean_basin_volumes_Å3": {"Cd": 15.6, "C": 10.1, "N": 16.0, "H": 6.1, "S": 29.8}}, "structure": {"cell": {"a": 6.865, "b": 8.427, "c": 13.747, "alpha": 86.9, "beta": 84.67, "gamma": 68.71}, "sites": [["Cd", "1a", 0, 0, 0], ["Cd", "2i", 0.1453, 0.5354, 0.6832], ["C", "2i", -0.0108, 0.7001, 0.4666], ["C", "2i", 0.1081, 0.3028, 0.1049], ["C", "2i", 0.2578, 0.8514, 0.7804], ["C", "2i", 0.2791, 0.8659, 0.1889], ["C", "2i", 0.3175, 0.9222, 0.3983], ["C", "2i", 0.3546, 0.8778, 0.4941], ["C", "2i", 0.3897, 0.3876, 0.8907], ["C", "2i", 0.4405, 0.7621, 0.2444], ["C", "2i", 0.4521, 0.7146, 0.0534], ["C", "2i", 0.5038, 0.2917, 0.5076], ["N", "2i", -0.0018, 0.6784, 0.5513], ["N", "2i", 0.047, 0.2379, 0.0472], ["N", "2i", 0.2375, 0.7519, 0.7297], ["N", "2i", 0.2872, 0.8398, 0.0942], ["N", "2i", 0.3967, 0.3639, 0.7952], ["N", "2i", 0.4342, 0.7837, 0.3443], ["N", "2i", 0.4564, 0.3493, 0.598], ["H", "2i", 0.1438, 0.9667, 0.2212], ["H", "2i", 0.2207, 0.0401, 0.3653], ["H", "2i", 0.2556, 0.49, 0.9228], ["H", "2i", 0.2885, 0.9561, 0.557], ["H", "2i", 0.4348, 0.3743, 0.4474], ["H", "2i", 0.4572, 0.6977, 0.9755], ["S", "2i", 0.0309, 0.2622, 0.6502], ["S", "2i", 0.1868, 0.4003, 0.1835], ["S", "2i", 0.283, 0.994, 0.849]], "relaxed_in": "r²SCAN+rVV10", "starting_structure": "a measured one from the Crystallography Open Database"}, "ground_state": {"method": "r²SCAN+rVV10", "program": "our DFT code", "energy_above_hull_meV_per_atom": 275, "magnetic_order": "none"}, "run_times": {"this_property": ["Our DFT code, r²SCAN+rVV10 single point with Bader charges (55 atoms, 72 k-points): 57 s on 16 vCPUs (AMD EPYC)."]}}